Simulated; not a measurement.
{"fragment": "CHF2", "formula": "CHF2", "face": "Rh(111)", "about": "Part of a network of reactions for the thermal atomic layer deposition of Rh on itself. The slab was cut from the crystal at rev-vdW-DF2's lattice (a = 3.811 Å), and is 6.6 Å thick, with its lowest 50% of atoms held. In rev-vdW-DF2's tests of this slab with Cl, CO and an adatom, a finer k-mesh than the energies' moved an energy of adsorption by up to 0.01 eV (0.6%), a wider cell (where the site was the same) by 0.04 eV (2.1%), and more held layers by 0.06 eV (3.0%), where the percentages are of those energies' mean size. The clean slab has no moment in rev-vdW-DF2, but r²SCAN+rVV10 has a magnetic state that is 3 meV an atom lower, which isn't used.", "method": "Plane-wave PAW DFT. rev-vdW-DF2 made the structures and vibrations, from starts that learned potentials proposed, and r²SCAN+rVV10, optB88-vdW and RPBE are single points on those structures. optB88-vdW is close kin to rev-vdW-DF2, so their agreement shows little, and RPBE has no dispersion, so it binds large fragments too weakly. A star marks what is adsorbed. Each fragment is alone in its cell on a clean face, where a film that grows is crowded and rough. Energies are electronic, with no zero-point energy unless they say so. The slab is Rh64, with its lowest 32 atoms held, in a cell of 1.01 nm² by 22.5 Å, with a dipole correction. Its k-mesh is 2×2 shifted for structures and 3×3 shifted for energies, which are extrapolated from a Gaussian smearing of 0.2 eV. Each energy had a search for lower electronic states. rev-vdW-DF2's also tested for a magnet, and the other methods have spin only where it found one. Free molecules and solids were relaxed in rev-vdW-DF2 too, in cells and meshes of their own, and each method has one cutoff for them and the slab. Atoms count as bonded within 1.22 times the sum of their covalent radii plus 0.1 Å, and hollows of different stacking aren't told apart. Wavenumbers are with the slab held still, so by the reduced mass the stretch of a bond to one of its atoms is too low, by up to about half where that atom is much the lighter.", "search": "The learned potential PET-MAD relaxed 112 starts, which were made by docking it at random sites. It then tried 64 changes to the lowest. Another learned potential relaxed 144 more starts. DFT relaxed 3 of the proposed structures.", "known_errors": ["Against 9 binding energies of H, O and small molecules on Ru, Rh and Ir, derived from measurements, the mean absolute error was 0.33 eV (29% of the mean size) in rev-vdW-DF2, 0.49 (43%) in r²SCAN+rVV10, 0.33 (29%) in optB88-vdW and 0.29 (25%) in RPBE. In rev-vdW-DF2, all of them were too strong. RPBE's error is mostly that of NH₃ and two alkanes, which it binds too weakly or not at all. In rev-vdW-DF2, 7 differences between them of over 0.2 eV (0.61 on average) were 25% off, and 100% had the right sign. So rev-vdW-DF2 missed our pass mark (0.2 eV and 25%, with differences under 50% off and 85% right in sign). Trends between faces are barely tested. No measured case had a halogen, a precursor or a large ligand, or was on Mo or a compound.", "A random 75 early fragments were searched again, about three times as hard and from another seed. In rev-vdW-DF2 that found a state over 0.1 eV lower (3% of a mean formation energy) in 6 of them, by at most 0.8 eV. The larger ones among them had had about 50 to 65 starts on PET-MAD, where later ones have 112."], "formation_energy_eV": {"reaction": "2 HF(g) + CH4(g) → CHF2* + 2.5 H2(g)", "rev-vdW-DF2": 1.75, "r²SCAN+rVV10": 1.72, "optB88-vdW": 1.64, "RPBE": 2.49, "range": "0.85 eV, 45% of their mean size (0.11 eV without RPBE)", "signs": "agree"}, "in_rev-vdW-DF2": {"bonded": "C to 1 Rh", "bonds_to_the_slab_Å": {"C2–Rh(s)": [2.04]}, "own_bonds_Å": {"F1–C2": 1.39, "C2–H3": 1.1, "C2–F4": 1.38}, "bader_charge_e": -0.23, "bader_charges_e": {"F1": -0.63, "C2": 0.97, "H3": 0.07, "F4": -0.63}, "work_function_eV": {"clean": 5.43, "with_it": 5.54}, "d_band_centre_of_the_bonded_atoms_when_clean_eV": -1.77, "largest_move_of_a_slab_atom_Å": 0.15, "wavenumbers_cm-1": "19 49 51 214 227 508 527 916 934 1167 1263 2931", "structure_Å": "F1 0.00 0.00 2.66; C2 0.73 1.08 2.19; H3 0.31 1.99 2.65; F4 2.01 0.92 2.68; Rh(s) 0.70 1.19 0.15"}, "run_times": ["a search for a fragment's poses with the learned potential PET-MAD (68 atoms): 453 s on 16 vCPUs (Intel Xeon).", "relaxations with a learned potential, and not DFT (68 atoms): 13 s on one shared H100.", "rev-vdW-DF2 relaxation of a slab, 4 runs (64 to 68 atoms): 27 to 162 s each on 16 vCPUs (AMD EPYC, Intel Xeon).", "rev-vdW-DF2 single point on a slab, with a search for lower electronic states, 3 runs (64 to 68 atoms): 21 to 254 s each on 16 vCPUs (AMD EPYC).", "r²SCAN+rVV10 single point on a slab, with a search for lower electronic states, 2 runs (64 to 68 atoms): 103 to 167 s each on 16 vCPUs (AMD EPYC).", "optB88-vdW single point on a slab, with a search for lower electronic states, 2 runs (64 to 68 atoms): 43 to 80 s each on 16 vCPUs (AMD EPYC, Intel Xeon).", "RPBE single point on a slab, with a search for lower electronic states, 2 runs (64 to 68 atoms): 26 to 54 s each on 16 vCPUs (AMD EPYC, Intel Xeon).", "rev-vdW-DF2 force constants of an adsorbate by finite differences in the DFT code (68 atoms): 304 s on 16 vCPUs (AMD EPYC)."]}